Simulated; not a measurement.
{"material": "amorphous SiO₂/largely crystalline HfO₂ with an oxide layer of 75% Li and 25% Ta", "family": "dipole layers between amorphous silica and largely crystalline hafnia", "design": {"dopant": "Ta", "codopant": "Li", "share": 75}, "added_cations_1e14_per_cm2": {"Li": 5.44, "Ta": 1.81}, "method": "Learned potentials made this structure. NEP89 quenched the two films, and PET-MAD relaxed them, and then, with every mass set to 25 u, melted the middle of the stack at 5000 K, held it at 3200 K for 4.5 ps, cooled it to 1400 K in 9 ps and then to 100 K, and relaxed it. r²SCAN in our DFT code at 500 eV (PAW, Γ point, dipole correction) then relaxed it for up to 12 steps, towards 0.12 eV/Å. Atoms tagged 0 stayed where the potentials put them, and those tagged 2 moved as one body. The undoped stacks' and crystalline oxides' values were calculated beforehand in our DFT code, with the same PAW files. A threshold shift is the vacuum step of a blank, which is the same stack with a layer of HfO₂, less this stack's.", "check_against_measurements": {"summary": "This method missed its check against measured shifts twice. At first, against the stack with no layer, only three of La, Al, Y, Mg and Sc had the right sign, where four were asked. The blank was brought in after that, and Ti, Ta, Sr and three lanthanides were tried, the last with Y standing in for them in the melt. Differences between layers were then 0.32 V off (root mean square), where 0.25 was allowed and predicting no change gives 0.44. Against the blank, ten of the 11 shifts were too negative, and two of the three measured as positive weren't reproduced. The most negative shift was about twice the largest reported for it, and for the four new elements with negative measured shifts, differences were no better than predicting none. So the check supports a large change's direction, and not its size. Most measured doses are unknown, and two values are inferred from abstracts. The other elements, and the gap, thickness and energy, are unchecked.", "properties": {"threshold shift": {"bar": "missed, with differences between layers 0.32 V off, where 0.25 was allowed and predicting no change gives 0.44, and two of three measured positive shifts not reproduced", "least_change_taken_as_resolved": "0.75 V"}}}, "limits": "There is no silicon channel, gate metal or fixed charge, and the layer was put at the interface by hand. The potentials have no explicit long-range electrostatics. PET-MAD's energies favour large dipoles more than r²SCAN's do, so it probably exaggerates differences between layers. The slab's free faces can set its gap. The melt's height is fixed by an assumed volume for each oxide, which the added thickness mostly repeats.", "zero_of_the_shifts": "The blank only adds HfO₂ to HfO₂, which should shift nothing, yet its vacuum step lies 0.26 ± 0.05 V from that of the stack with no layer, for an unknown cause. So the zero of these shifts is unsure by about that much, and those from the blank were mostly more negative than the measured ones.", "cells": 127, "threshold_shift_V": {"mean": -0.899, "standard_error": 0.077}, "added_thickness_angstrom": {"mean": 1.556, "standard_error": 0.024}, "slab_gap_r2SCAN_plus_HSE06_opening_eV": {"mean": 4.893, "standard_error": 0.045}, "energy_per_cation_from_crystalline_oxide_eV": {"mean": -0.457, "standard_error": 0.032}, "single_cells_shifts_V": [0.1, -1.79, -0.79, -2.79, -0.08, -0.23, -3.25, -0.59, -2.36, -0.56, -1.78, -1.35, -0.86, 0.59, -0.35, -2.19, 0.03, -1.3, -0.47, -1.18, -1.2, 0.24, -0.0, -1.95, -1.02, -2.44, -0.94, -0.57, -0.48, -2.62, -0.29, -2.35, -0.71, -0.4, -0.96, -1.87, -0.89, -0.85, -1.82, -0.75, 0.38, -1.88, -0.93, -2.34, 0.26, -1.11, 0.57, -1.53, 0.16, -0.82, 1.15, -1.49, 0.13, -0.52, -0.66, -1.39, -1.86, -1.74, -0.94, -0.23, -1.56, -1.02, -1.26, -1.19, 0.13, -2.21, -1.44, -0.09, -1.53, -0.46, 0.04, -0.83, 0.27, -0.76, -1.55, -0.82, -0.51, -0.19, -1.3, -1.26, -0.12, -0.55, -0.14, -0.98, -1.12, -1.05, -1.76, -1.14, -3.03, -0.04, -0.56, -0.88, 0.28, 0.13, -0.48, -1.3, -0.43, -2.15, -0.28, -1.47, -2.9, 0.15, -1.11, -1.33, -1.47, -0.24, 0.06, -0.49, -1.67, -0.92, -2.06, -0.17, 0.7, 0.77, 0.21, -1.93, -0.11, -0.55, -1.6, -0.58, -0.36, -0.19, -1.45, -1.54, -1.82, -0.08, -0.94], "report": "Means over 127 cells, each ± its standard error. Of its oxygens, 53% also bind Si and 59% Hf. Its depths have a standard deviation of 2.6 Å.\nTa: effective coordination number 4.9, with Ta–O bonds of 1.93 Å. Of its oxygens, 33% also bind Si and 62% Hf. Its depths have a standard deviation of 1.5 Å.\nAgainst the stack with no layer, Si–O–Si bridges change by −1.5 ± 0.2 a cell, and oxygens on just one Si by +3.3 ± 0.4. Against the blank, whose HfO₂ itself opens about two bridges, they change by +0.5 ± 0.2 and −0.8 ± 0.3.\nThickness added to the stack with no layer: +1.56 ± 0.02 Å. The melt was held 1.48 Å taller, by an assumed 20.4 Å³ for each added cation with its oxygen, so this thickness mostly repeats an input.\nGap of the whole slab: 4.89 ± 0.04 eV, against 5.09 in the blank. It is r²SCAN's mean of 3.75 eV, plus the 1.14 eV that HSE06 adds in 3 of the cells.\nIn r²SCAN the highest filled state lies 94% on O, with 38% in the two unmelted outer layers. In r²SCAN the lowest empty state lies 43% on O, 26% on Ta, 22% on Hf, 7% on Si, with 34% in the two unmelted outer layers. A state's shares are as our DFT code divides it among the atoms, and another division would give other shares.\nEnergy to take in a cation from Li₂O (space group 225, relaxed in r²SCAN in VASP) and Ta₂O₅ (space group 15, relaxed in r²SCAN in VASP): −0.46 ± 0.03 eV. It includes what the fast quench leaves in the glass.\nr²SCAN's root mean square force on the melted atoms was 0.23 eV/Å before it relaxed them. The largest force left in a cell has a median of 0.10 eV/Å, and is at most 1.06.", "run_times": ["melt and quench of 2 cells with the learned potential PET-MAD, 64 runs (160 atoms): 2,686 to 5,239 s each on 4 vCPUs (AMD EPYC, Intel Xeon).", "r²SCAN relaxation in our DFT code, 127 runs (160 atoms): 99 to 911 s each on 16 vCPUs (AMD EPYC, Intel Xeon).", "HSE06 single point in our DFT code, 3 runs (160 atoms): 622 to 738 s each on 16 vCPUs (Intel Xeon)."]}